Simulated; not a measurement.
{"series": "Hyperfine couplings: added H atoms in amorphous In–Ga oxide (In:Ga = 1:2)", "what_changes": "the site", "about": "These values are gathered from the members' own records, and the series may have further members that aren't given here. A pair of members is compared in the methods that have both. The methods disagree on it if two put it in opposite orders, each by more than any stated margin, and it's otherwise too close to tell if one is within that margin. Signs are counted likewise. A percentage is null where the mean size is within the margin. Agreement between methods doesn't show that they're right.", "quantities": [{"quantity": "the standard deviation of the whole ESR pattern at charge 0 (with a neutral H atom or a hole on O), in mT", "methods_and_checks": ["Plane-wave PAW DFT in VASP 6.6.1, with the potentials In_d, Ga_d_GW, Zn, O and H, at 450 eV, in a periodic amorphous cell of about 72 metal atoms, made self-consistent at the one k-point (¼, ¼, ¼). Each run begins with a rough one in PBEsol, which in a charged cell gives a BRMIX warning, as it starts from neutral atoms. Every run is a single point at a structure that r²SCAN relaxed in our DFT code, in a cell that a learned potential had quenched. A defect's structure is a minimum from a search about one site. It needn't be the lowest there, nor its charge the stable one. The cell has one defect for about 100 O, and a uniform background cancels any charge. Its O are matched to the perfect film's by the least movement, which also names any vacant site, and a distance from the defect is from the nearest of that site and its H. r²SCAN and LAK are meta-GGAs, and HSE06 is a screened hybrid. A hyperfine coupling, as ESR or ENDOR sees it, is between the cell's one unpaired electron and a nucleus, with the atoms at rest, scalar relativity and no spin–orbit coupling. It has an isotropic (Fermi contact) part and a dipolar one, and its principal values include both. The core's polarisation is included for O, and left out for the metals. The nuclear g-factors are 5.586 for ¹H, −0.758 for ¹⁷O, 1.231 for ¹¹⁵In, 1.344 for ⁶⁹Ga and 0.350 for ⁶⁷Zn, from PySCF's table. An atom's spin is that within its own sphere, so the atoms' spins add up to less than one, and H's small sphere holds only about 37% of a neutral H atom's. The spread is the share of the atoms over which the spin lies, by the participation ratio of their spins' sizes. The pattern's standard deviation is that in field of all the ESR lines together, resolved splittings included, from the couplings of all the cell's In, Ga and H, taken as those isotopes, over all directions, at a g of 2 and in a much greater field. It isn't one line's width, and where one nucleus gives most of it, ESR may see separate lines. In, Ga and Zn count as bonded to O within 2.65, 2.35 and 2.5 Å, and to H within 2.45, 2.2 and 2.25, and H to O within 1.3. Such a form is almost never the stable one, and many sites have none. Of about 2,100, 99% lay over the mean of the two neighbouring charges in HSE06, and a neutral H atom by 1.7 to 3.2 eV. In eight small radicals in r²SCAN, each element's largest principal values were on average within 3% of those of PySCF with all electrons. In another, whose spin lies in a p orbital of O, r²SCAN's isotropic part there was 50% too large, and HSE06's 4%. At a Zn with spin in its d shell, the core's term that is left out can exceed the isotropic coupling. In six defects' cells in r²SCAN, four k-points moved the largest isotropic coupling by at most 3%, though in three the gap closed, so a larger cell, which wasn't tried, might not hold the electron so. LAK's and HSE06's values are at r²SCAN's structure, and would differ at their own. No second code has repeated a film. Against the largest principal values at ten nuclei, of interstitial Zn in ZnSe, H in CaF₂, muonium in MgO and the radicals ZnH, GaO and InO, HSE06's median miss was 5%, with eight within 30%, which passes our bars of 15% and three quarters. r²SCAN's was 5%, and LAK's 6%. But the only Ga and In among them, in GaO and InO, were 46 and 68% too small in HSE06, 30 and 44% in r²SCAN, and 10 and 12% in LAK. We found no measured coupling of a vacancy, or in a film."], "members": [{"member": "cell 3, site 99"}, {"member": "cell 6, site 169", "r²SCAN": 23.7, "LAK": 23.9, "HSE06": 23.8}]}, {"quantity": "¹H's isotropic coupling at an H that isn't a hydroxyl's at charge 0 (with a neutral H atom or a hole on O), in MHz", "methods_and_checks": ["Plane-wave PAW DFT in VASP 6.6.1, with the potentials In_d, Ga_d_GW, Zn, O and H, at 450 eV, in a periodic amorphous cell of about 72 metal atoms, made self-consistent at the one k-point (¼, ¼, ¼). Each run begins with a rough one in PBEsol, which in a charged cell gives a BRMIX warning, as it starts from neutral atoms. Every run is a single point at a structure that r²SCAN relaxed in our DFT code, in a cell that a learned potential had quenched. A defect's structure is a minimum from a search about one site. It needn't be the lowest there, nor its charge the stable one. The cell has one defect for about 100 O, and a uniform background cancels any charge. Its O are matched to the perfect film's by the least movement, which also names any vacant site, and a distance from the defect is from the nearest of that site and its H. r²SCAN and LAK are meta-GGAs, and HSE06 is a screened hybrid. A hyperfine coupling, as ESR or ENDOR sees it, is between the cell's one unpaired electron and a nucleus, with the atoms at rest, scalar relativity and no spin–orbit coupling. It has an isotropic (Fermi contact) part and a dipolar one, and its principal values include both. The core's polarisation is included for O, and left out for the metals. The nuclear g-factors are 5.586 for ¹H, −0.758 for ¹⁷O, 1.231 for ¹¹⁵In, 1.344 for ⁶⁹Ga and 0.350 for ⁶⁷Zn, from PySCF's table. An atom's spin is that within its own sphere, so the atoms' spins add up to less than one, and H's small sphere holds only about 37% of a neutral H atom's. The spread is the share of the atoms over which the spin lies, by the participation ratio of their spins' sizes. The pattern's standard deviation is that in field of all the ESR lines together, resolved splittings included, from the couplings of all the cell's In, Ga and H, taken as those isotopes, over all directions, at a g of 2 and in a much greater field. It isn't one line's width, and where one nucleus gives most of it, ESR may see separate lines. In, Ga and Zn count as bonded to O within 2.65, 2.35 and 2.5 Å, and to H within 2.45, 2.2 and 2.25, and H to O within 1.3. Such a form is almost never the stable one, and many sites have none. Of about 2,100, 99% lay over the mean of the two neighbouring charges in HSE06, and a neutral H atom by 1.7 to 3.2 eV. In eight small radicals in r²SCAN, each element's largest principal values were on average within 3% of those of PySCF with all electrons. In another, whose spin lies in a p orbital of O, r²SCAN's isotropic part there was 50% too large, and HSE06's 4%. At a Zn with spin in its d shell, the core's term that is left out can exceed the isotropic coupling. In six defects' cells in r²SCAN, four k-points moved the largest isotropic coupling by at most 3%, though in three the gap closed, so a larger cell, which wasn't tried, might not hold the electron so. LAK's and HSE06's values are at r²SCAN's structure, and would differ at their own. No second code has repeated a film. Against the largest principal values at ten nuclei, of interstitial Zn in ZnSe, H in CaF₂, muonium in MgO and the radicals ZnH, GaO and InO, HSE06's median miss was 5%, with eight within 30%, which passes our bars of 15% and three quarters. r²SCAN's was 5%, and LAK's 6%. But the only Ga and In among them, in GaO and InO, were 46 and 68% too small in HSE06, 30 and 44% in r²SCAN, and 10 and 12% in LAK. We found no measured coupling of a vacancy, or in a film."], "members": [{"r²SCAN": 1261.0, "LAK": 1273.0, "HSE06": 1276.0}]}]}